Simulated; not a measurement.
{"formula": "InGa7Sn2", "space_group": "Cmmm", "property": "electric field gradients and quadrupole couplings", "method": {"name": "r²SCAN", "program": "dft", "known_error": "In our tests on 74 crystals, 83 quadrupole couplings of various elements lay typically 10% from the measured ones, and within 25% four times in five, though small ones can be far off."}, "notes": ["The gradients are for atoms at rest. Vzz is the tensor's principal value of largest size. A coupling is the size of eQVzz/h, for the isotope's tabulated quadrupole moment Q (Stone, IAEA, INDC(NDS)-0833, 2021). A site's number counts its element's sites in the structure's order.", "Spin–orbit coupling is left out, which can move the gradients at and beside In and Sn. In our tests it moved some heavy elements' by next to nothing, and Bi's in Bi₂Se₃ by over half.", "The remaining notes are on the crystal's structure and ground state.", "r²SCAN puts grey tin, the reference for Sn, about 0.1 eV per atom too far below white tin, the metal (against the real difference in Mehl et al., arXiv:2010.07168). So a metal's formation energy can be about 0.1 eV too high for each Sn atom, as our fit to measured intermetallics also finds, with a wide scatter. That changes its energy above the hull only where elemental Sn is a competing phase."], "caution": "Some of these results are doubtful; see the notes after them.", "values": {"sites": {"In": {"Vzz_1e21_V_per_m2": 6.86, "asymmetry": 0.2, "isotope": "115In", "quadrupole_coupling_size_MHz": 128, "highest_NQR_line_MHz": 21.3}, "Ga1": {"Vzz_1e21_V_per_m2": 4.96, "asymmetry": 0.15, "Vzz_axis": "along c", "isotope": "69Ga", "quadrupole_coupling_size_MHz": 20.5, "highest_NQR_line_MHz": 10.3}, "Ga2": {"Vzz_1e21_V_per_m2": 3.41, "asymmetry": 0.77, "Vzz_axis": "along b", "isotope": "69Ga", "quadrupole_coupling_size_MHz": 14.1, "highest_NQR_line_MHz": 7.72}, "Ga3": {"Vzz_1e21_V_per_m2": -4.58, "asymmetry": 0.49, "Vzz_axis": "along a (towards a neighbouring Ga)", "isotope": "69Ga", "quadrupole_coupling_size_MHz": 18.9, "highest_NQR_line_MHz": 9.84}, "Sn": {"Vzz_1e21_V_per_m2": 2.57, "asymmetry": 0.63}}}, "structure": {"cell": {"a": 6.241, "b": 18.511, "c": 3.892}, "sites": [["In", "2a", 0, 0, 0], ["Ga", "2c", 0.5, 0, 0.5], ["Ga", "4i", 0, 0.3825, 0], ["Ga", "8q", 0.2061, 0.1069, 0.5], ["Sn", "4j", 0, 0.264, 0.5]], "relaxed_in": "r²SCAN", "starting_structure": "a calculated one from the Alexandria database"}, "ground_state": {"method": "r²SCAN", "program": "dft", "energy_above_hull_meV_per_atom": 162, "magnetic_order": "none"}, "notes_on_the_results": {"notes": ["By Löwdin's projections, Ga1's p orbital along the axis of Vzz holds 0.54 electrons, and the two across it 0.64 each on average; Ga2's p orbital along the axis of Vzz holds 0.65 electrons, and the two across it 0.68 each on average; Ga3's p orbital along the axis of Vzz holds 0.69 electrons, and the two across it 0.62 each on average. These counts move charge from anions to cations, so they compare only between sites with like neighbours, and to about 0.03 electron. In our tests an imbalance of under 0.2 electron followed the gradient poorly.", "At In and Sn, a coarser mesh of k-points may change the gradient by up to a quarter, or by 0.04 × 10²¹ V/m² where it is small."]}, "run_times": {"this_property": ["r²SCAN single point with electric field gradients, 2 runs (10 atoms): 19 s (840 k-points) and 40 s (1,800 k-points) on 16 vCPUs (Intel Xeon).", "r²SCAN single point (10 atoms, 384 k-points): 73 s on 4 vCPUs (Intel Xeon).", "Together these used 21 vCPU-minutes."]}}